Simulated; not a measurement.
{"formula": "Ca8Rh2Ga", "space_group": "Cm", "property": "relaxed structure and formation energy", "method": {"name": "r²SCAN", "program": "dft", "known_error": "On alloys and other crystals with few anions or none in our tests, it missed measured formation enthalpies by 0.05 eV per atom and volumes by 1.5% on average. Its competing phases and elements may have used any of our builds. Put on one zero, their energies agreed within 0.13 meV per atom in nine of ten, but about one magnetic run in fifty ended in another state."}, "notes": ["The hull is built from a list of measured and predicted phases of these elements, in the same method. Most of those were relaxed by a learned potential and then loosely by DFT, which in a few left the potential's cell as it was.", "In our tests the cohesive energies of 22 transition metals missed by 0.4 eV per atom on average, and a compound carries its elements' errors in proportion.", "The states at the Fermi level are averaged over about 0.1 eV.", "A label such as Ca1 counts that element's sites, in the structure's order.", "The formation energy is relative to fcc Ca, fcc Rh and α-Ga.", "Our list of phases has no other structure of this formula, so none was compared."], "structure": {"cell": {"a": 8.952, "b": 13.213, "c": 5.717, "beta": 104.4}, "sites": [["Ca", "2a", 0, 0, 0], ["Ca", "2a", 0.2508, 0, 0.5986], ["Ca", "4b", 0.1242, 0.2613, 0.7972], ["Ca", "4b", 0.321, 0.3656, 0.3765], ["Ca", "4b", 0.4294, 0.1343, 0.2113], ["Rh", "4b", 0.1259, 0.1842, 0.2981], ["Ga", "2a", 0.6226, 0, 0.8617]], "relaxed_in": "r²SCAN", "before_relaxation": {"source": "a calculated one from the Alexandria database", "space_group": "Cm", "cell": {"a": 8.986, "b": 13.249, "c": 5.731, "beta": 104.57}, "sites": [["Ca", "2a", 0, 0, 0], ["Ca", "2a", 0.2488, 0, 0.5998], ["Ca", "4b", 0.1236, 0.2609, 0.7984], ["Ca", "4b", 0.3207, 0.3662, 0.3786], ["Ca", "4b", 0.4284, 0.1337, 0.2129], ["Rh", "4b", 0.1251, 0.1842, 0.299], ["Ga", "2a", 0.6219, 0, 0.8566]]}}, "values": {"formation_energy_eV_per_atom": -0.257, "energy_above_hull_meV_per_atom": 79, "cohesive_energy_eV_per_atom": 3.02, "band_gap_eV": 0.0, "states_at_fermi_level_per_eV_per_atom": 0.82, "unenhanced_sommerfeld_coefficient_mJ_per_K2_per_mol_of_atoms": 1.94, "density_g_per_cm3": 3.02, "volume_Å3_per_atom": 29.77, "magnetic_order": "none", "kind_of_order_is_decided_in_this_method": false, "dimensions_of_bonding": 3, "is_polar": true, "nearest_neighbours_Å": {"Ca–Rh": 2.93, "Ca–Ga": 3.18}, "neighbours": {"Ca1, Ca2 and Ca5": "2 Rh at 2.94 to 3.03 Å, 1 Ga at 3.27 to 3.44 Å and 8 Ca at 3.40 to 3.95 Å", "Ca3": "2 Rh at 3.03 and 3.04 Å, 1 Ga at 3.18 Å and 8 Ca at 3.55 to 3.89 Å", "Ca4": "2 Rh at 2.93 and 2.95 Å (109° apart), 7 Ca at 3.40 to 3.61 Å and 1 Ga at 3.52 Å", "Rh": "8 Ca at 2.93 to 3.04 Å [square antiprism]", "Ga": "8 Ca at 3.18 to 3.52 Å"}, "lowest_mixture_of_other_formulas": [{"formula": "Ca3Rh", "space_group": "Pnma", "share_of_atoms": 0.678, "formation_energy_eV_per_atom": -0.305, "structure_is_by_analogy": true}, {"formula": "Ca28Ga11", "space_group": "Imm2", "share_of_atoms": 0.279, "formation_energy_eV_per_atom": -0.362, "structure_is_from": "the Materials Project"}, {"formula": "Ca3Rh2Ga2", "space_group": "Pbcm", "share_of_atoms": 0.043, "formation_energy_eV_per_atom": -0.666, "structure_is_from": "Alexandria"}], "energy_above_that_mixture_meV_per_atom": 79}, "notes_on_the_results": {"notes": ["DFT reaches this structure both by itself and after a learned potential has taken the relaxation's first steps. No distortion of lower symmetry was looked for, except any that an order of spins or orbitals brings, so the crystal may be unstable against one.", "No moments survive from a start with parallel spins.", "Without a learned potential's first steps, moments of up to 0.05 μB survive, but gain under 1 meV per atom."]}, "run_times": {"relaxation_and_ground_state": ["The learned potential PET-MAD, first guess at the structure, which DFT may not use (11 atoms): 17 s on 4 vCPUs (AMD EPYC).", "r²SCAN single point, 4 runs (11 atoms): from 19 s (96 k-points, light settings) to 65 s (36 k-points, spin-polarised) on 4 vCPUs (AMD EPYC), summing to 2.7 min.", "r²SCAN single point, 5 runs (11 atoms): from 16 s (96 k-points, spin-polarised, light settings) to 89 s (324 k-points, spin-polarised) on 16 vCPUs (AMD EPYC), summing to 2.6 min.", "r²SCAN relaxation, 3 runs (11 atoms): from 35 s (150 k-points, 7 steps) to 79 s (135 k-points, spin-polarised, 5 steps) on 16 vCPUs (AMD EPYC), summing to 2.5 min.", "r²SCAN single point with band energies (11 atoms, 160 k-points, bands at 219 k-points): 23 s on 16 vCPUs (AMD EPYC).", "Together these used 99 vCPU-minutes."]}}